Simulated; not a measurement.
{"formula": "W2MoTe4Se2", "space_group": "P3m1", "property": "band gap", "method": {"name": "HSE06, without phonons or spin–orbit coupling, but for the values that name the coupling", "program": "dft", "known_error": "In our tests on 27 semiconductors to which it gave under 1 eV, HSE06 missed the measured gap by 0.2 eV on average."}, "notes": ["The change that spin–orbit coupling makes to the gap is from HSE06 made self-consistent with it.", "The gap with the coupling is the one to compare with measurement.", "In our tests on 16 gaps under 4 eV, HSE06 with the coupling was 0.2 eV narrower than measured on average, and it can be 1 eV narrower in an ionic crystal.", "The remaining notes are on the crystal's structure and ground state.", "The ground state's two gaps alone don't show whether spin–orbit coupling has inverted the bands."], "structure": {"cell": {"a": 3.451, "c": 21.481}, "sites": [["W", "1a", 0, 0, 0], ["W", "1b", "1/3", "2/3", 0.3173], ["Mo", "1a", 0, 0, 0.652], ["Te", "1a", 0, 0, 0.2319], ["Te", "1a", 0, 0, 0.4027], ["Te", "1b", "1/3", "2/3", 0.5668], ["Te", "1b", "1/3", "2/3", 0.7371], ["Se", "1b", "1/3", "2/3", 0.0752], ["Se", "1b", "1/3", "2/3", 0.9248]], "relaxed_in": "r²SCAN+rVV10", "starting_structure": "a calculated one from the Alexandria database"}, "values": {"band_gap_eV": 0.74, "gap_type": "direct", "valence_top_at": "H", "conduction_bottom_at": "H", "least_direct_gap_eV": 0.74, "band_gap_with_spin_orbit_eV": 0.41, "least_direct_gap_with_spin_orbit_eV": 0.41}, "ground_state": {"method": "r²SCAN+rVV10", "program": "dft", "energy_above_hull_meV_per_atom": 51, "band_gap_eV": 0.49, "band_gap_with_spin_orbit_eV": 0.25, "magnetic_order": "none"}, "notes_on_the_results": {"notes": ["The conduction bands are as low at K, to within 0.01 eV."]}, "run_times": {"this_property": ["HSE06 single point with band energies, 2 runs (9 atoms): 37 s (49 k-points, bands at 6 k-points) and 88 s (144 k-points, bands at 4 k-points) on 16 vCPUs (AMD EPYC).", "HSE06 single point, 2 runs (9 atoms): 21 s (49 k-points) and 48 s (144 k-points) on 16 vCPUs (AMD EPYC).", "HSE06+SOC single point with band energies, 2 runs (9 atoms, 49 k-points): 3.2 min (bands at 2 k-points) and 3.4 min (bands at 4 k-points) on 32 vCPUs (AMD EPYC).", "Together these used 4.4 vCPU-hours."]}}